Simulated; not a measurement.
{"material": "amorphous SiO₂/largely crystalline HfO₂ with an oxide layer of 50% Nb and 50% Tb", "family": "dipole layers between amorphous silica and largely crystalline hafnia", "design": {"dopant": "Nb", "codopant": "Tb", "share": 50}, "added_cations_1e14_per_cm2": {"Nb": 3.63, "Tb": 3.63}, "method": "Learned potentials made this structure. NEP89 quenched the two films, and PET-MAD relaxed them, and then, with every mass set to 25 u, melted the middle of the stack at 5000 K, held it at 3200 K for 4.5 ps, cooled it to 1400 K in 9 ps and then to 100 K, and relaxed it. r²SCAN in our DFT code at 500 eV (PAW, Γ point, dipole correction) then relaxed it for up to 12 steps, towards 0.12 eV/Å. Atoms tagged 0 stayed where the potentials put them, and those tagged 2 moved as one body. The undoped stacks' and crystalline oxides' values were calculated beforehand in our DFT code, with the same PAW files. A threshold shift is the vacuum step of a blank, which is the same stack with a layer of HfO₂, less this stack's. The learned potential is poor for open 4f shells, so it melted Y in place of Tb, and only the DFT relaxation tells the two apart. There Tb is trivalent, with its 4f electrons held in the core, so their levels are left out of the gap.", "check_against_measurements": "This method missed its check: for six elements, differences between mean shifts were 0.32 V off, where 0.25 was allowed and predicting no change gives 0.44. That supports a large change's direction, and not its size. The other quantities are unchecked. No measured shift was compared for Nb. No measured shift was compared for Tb.", "limits": "There is no silicon channel, gate metal or fixed charge, and the layer was put at the interface by hand. The potentials have no explicit long-range electrostatics. PET-MAD's energies favour large dipoles more than r²SCAN's do, so it probably exaggerates differences between layers. The slab's free faces can set its gap. The melt's height is fixed by an assumed volume for each oxide, which the added thickness mostly repeats.", "note": "This is one small glass. Its step scatters from glass to glass by 0.6 to 1.2 V, depending on the layer, so only the mean of many is a prediction. A state's shares are as our DFT code divides it among the atoms, and another division would give other shares.", "caution": "Some of these results are doubtful; see the notes after them.", "zero_of_the_shifts": "The blank only adds HfO₂ to HfO₂, which should shift nothing, yet its vacuum step lies 0.26 ± 0.05 V from that of the stack with no layer, for an unknown cause. So the zero of these shifts is unsure by about that much, and those from the blank were mostly more negative than the measured ones. This layer's mean shift is negative from the blank and positive from the stack with no layer, so the calculation doesn't show which way it moves a threshold.", "threshold_shift_of_all_cells_V": {"mean": -0.138, "standard_error": 0.072, "cells": 128, "mean_from_the_stack_with_no_layer": 0.127}, "r2SCAN": {"vacuum_step_hafnia_less_silica_eV": -0.512, "slab_gap_eV": 2.599, "highest_filled_state_shares": {"O": 0.95, "Si": 0.01, "Hf": 0.03, "Nb": 0.0, "Tb": 0.0}, "lowest_empty_state_shares": {"O": 0.31, "Si": 0.02, "Hf": 0.01, "Nb": 0.66, "Tb": 0.01}, "threshold_shift_V": -0.59, "largest_force_left_eV_per_angstrom": 0.079, "dopants": {"Nb": {"effective_coordination_number": 4.43, "oxygen_bond_angstrom": 1.905, "share_of_its_oxygens_on_Si": 0.37, "share_of_its_oxygens_on_Hf": 0.53}, "Tb": {"effective_coordination_number": 5.79, "oxygen_bond_angstrom": 2.294, "share_of_its_oxygens_on_Si": 0.38, "share_of_its_oxygens_on_Hf": 0.62}}, "Si_O_Si_bridges": 41, "oxygens_on_one_Si": 15, "O_O_bonds": 0}, "structure_from_the_learned_potentials": {"cell_angstrom": [10.5, 10.5, 29.0], "elements": "O Si O Si O O Si Si O Si O Si O O O O Si O O O O Si Si O O O Si O O O O O Si O O O O Si O O O O Si O O Si Si Si O O O Si O O Si O O O O O O Si Si O O O O O Si Si Si Si O O O O O Hf O Hf O Hf O O O O Hf O O O Hf O O O Hf Hf O O O O O Hf O O O Hf O O O O O Hf Hf Hf Hf Hf Hf O O Hf O O O O Hf Hf O Hf O O Hf O Hf O O O O Hf Hf Hf O O O O Nb Tb O O O Nb O O O O O Nb Tb Tb O Tb O O O O O O Nb O", "tags": "110001111000001110101000011001101010100010010100000011001001111111111100121211121111221212211211111221221222122112122122212212122222111122121211111111111111111111111111", "positions_angstrom": [[9.584, 8.177, 14.932], [4.596, 5.592, 12.1], [5.775, 4.204, 5.285], [0.482, 7.724, 5.928], [7.397, 4.171, 7.295], [2.879, 3.502, 9.63], [5.482, 0.177, 10.321], [7.954, 8.474, 14.967], [4.901, 4.114, 12.862], [7.151, 4.893, 5.848], [1.87, 5.605, 8.163], [2.647, 4.184, 8.174], [4.549, 8.046, 6.186], [10.038, 4.964, 7.159], [7.268, 2.59, 9.399], [5.256, 5.932, 10.62], [6.43, 6.399, 9.591], [0.224, 9.252, 5.384], [7.288, 7.825, 9.655], [6.677, 8.81, 7.299], [7.778, 7.822, 13.273], [1.114, 0.074, 5.836], [10.056, 5.0, 5.528], [2.691, 8.866, 8.089], [0.391, 0.531, 7.204], [2.673, 2.037, 11.757], [3.196, 2.035, 10.233], [0.072, 7.45, 7.504], [1.223, 1.496, 5.055], [10.217, 6.144, 9.672], [5.415, 1.876, 15.099], [8.544, 4.627, 5.024], [2.77, 9.737, 9.46], [0.797, 4.043, 5.048], [0.946, 7.868, 12.891], [3.434, 2.932, 5.339], [6.746, 10.341, 9.363], [5.918, 7.465, 6.817], [4.088, 4.281, 7.438], [10.306, 6.548, 5.046], [7.875, 9.311, 16.429], [8.363, 1.619, 7.389], [0.286, 5.98, 8.184], [9.59, 3.69, 10.048], [2.669, 10.062, 5.89], [6.851, 6.615, 13.754], [9.507, 0.617, 8.012], [7.537, 9.067, 8.644], [5.611, 6.534, 8.109], [2.092, 7.518, 5.876], [8.942, 9.605, 8.116], [4.738, 3.371, 6.242], [8.408, 2.056, 11.707], [9.649, 1.17, 9.54], [7.131, 2.637, 7.779], [1.788, 3.089, 7.301], [7.679, 5.434, 10.086], [5.706, 2.26, 7.012], [6.842, 6.506, 5.88], [6.869, 7.159, 15.351], [1.593, 9.262, 10.506], [8.707, 2.355, 10.141], [1.886, 1.938, 13.189], [2.505, 0.844, 9.335], [4.784, 1.641, 10.175], [3.025, 5.808, 12.095], [6.146, 0.166, 11.823], [1.228, 0.402, 13.105], [10.31, 7.265, 16.1], [9.236, 5.202, 10.549], [1.808, 2.898, 5.664], [3.081, 8.616, 6.524], [9.262, 3.996, 15.629], [1.981, 8.999, 23.972], [8.893, 5.231, 20.375], [5.482, 8.997, 23.968], [5.521, 0.251, 20.277], [3.702, 0.917, 16.221], [9.21, 7.558, 19.527], [3.732, 2.6, 23.534], [8.885, 0.268, 20.316], [3.633, 1.664, 19.918], [9.257, 9.9, 12.095], [5.446, 5.717, 20.284], [3.734, 4.069, 22.143], [7.234, 4.068, 22.152], [3.524, 6.568, 19.776], [1.99, 6.556, 23.917], [3.95, 8.37, 18.78], [0.231, 4.072, 22.156], [7.231, 2.595, 23.539], [0.369, 0.052, 18.466], [9.065, 1.26, 16.481], [8.981, 6.555, 23.924], [7.63, 5.193, 16.183], [0.399, 1.416, 19.877], [2.87, 4.529, 14.784], [0.877, 2.598, 16.943], [3.86, 2.953, 16.892], [1.985, 3.748, 23.964], [7.236, 1.343, 21.953], [5.455, 9.657, 18.522], [3.74, 6.597, 21.958], [0.224, 1.346, 21.958], [1.687, 7.592, 19.36], [5.484, 5.186, 22.44], [0.229, 9.318, 22.158], [7.235, 6.596, 21.962], [6.816, 8.352, 19.065], [3.73, 9.317, 22.152], [8.98, 3.747, 23.972], [7.38, 6.529, 19.78], [0.185, 6.154, 19.704], [3.733, 7.848, 23.545], [1.965, 9.313, 18.212], [0.231, 7.851, 23.552], [8.982, 5.188, 22.448], [9.186, 2.508, 19.11], [5.483, 1.304, 23.904], [7.232, 7.848, 23.548], [3.731, 1.342, 21.952], [5.452, 2.754, 19.469], [7.234, 9.315, 22.154], [5.483, 6.553, 23.918], [7.101, 0.824, 16.001], [0.23, 2.6, 23.542], [2.486, 9.887, 16.359], [5.483, 10.431, 22.435], [0.234, 6.598, 21.966], [8.98, 8.999, 23.976], [1.98, 10.435, 22.441], [5.479, 3.745, 23.965], [7.356, 1.624, 19.82], [2.081, 0.128, 20.344], [3.72, 5.343, 18.166], [6.808, 5.574, 18.051], [1.98, 1.308, 23.909], [8.98, 10.435, 22.442], [5.35, 4.102, 17.938], [1.985, 5.188, 22.442], [2.018, 5.35, 20.403], [8.978, 1.304, 23.915], [0.913, 6.228, 15.486], [0.244, 4.922, 18.164], [0.623, 9.415, 12.136], [9.035, 3.542, 13.45], [7.918, 1.712, 14.097], [9.028, 6.477, 16.728], [7.138, 0.557, 18.195], [9.603, 2.858, 17.175], [0.778, 3.125, 13.315], [1.963, 2.638, 19.637], [9.674, 5.257, 12.105], [7.231, 9.916, 14.318], [5.513, 4.688, 15.787], [4.489, 3.574, 14.675], [1.996, 4.535, 16.938], [1.36, 5.594, 13.366], [7.518, 5.138, 13.987], [8.958, 9.33, 18.348], [3.645, 0.523, 18.3], [7.217, 3.211, 17.1], [0.368, 8.265, 17.249], [5.39, 6.61, 13.098], [5.348, 10.283, 16.538], [4.274, 9.584, 10.117], [7.76, 0.386, 12.747], [2.969, 1.888, 14.403]]}, "structure_after_r2SCAN": {"cell_angstrom": [10.5, 10.5, 29.0], "elements": "O Si O Si O O Si Si O Si O Si O O O O Si O O O O Si Si O O O Si O O O O O Si O O O O Si O O O O Si O O Si Si Si O O O Si O O Si O O O O O O Si Si O O O O O Si Si Si Si O O O O O Hf O Hf O Hf O O O O Hf O O O Hf O O O Hf Hf O O O O O Hf O O O Hf O O O O O Hf Hf Hf Hf Hf Hf O O Hf O O O O Hf Hf O Hf O O Hf O Hf O O O O Hf Hf Hf O O O O Nb Tb O O O Nb O O O O O Nb Tb Tb O Tb O O O O O O Nb O", "tags": "110001111000001110101000011001101010100010010100000011001001111111111100121211121111221212211211111221221222122112122122212212122222111122121211111111111111111111111111", "positions_angstrom": [[9.518, 8.146, 14.674], [4.511, 5.537, 12.023], [5.775, 4.204, 5.285], [0.482, 7.724, 5.928], [7.397, 4.171, 7.295], [2.854, 3.513, 9.624], [5.46, 0.214, 10.268], [7.886, 8.423, 14.73], [4.828, 4.081, 12.795], [7.151, 4.893, 5.848], [1.87, 5.605, 8.163], [2.647, 4.184, 8.174], [4.549, 8.046, 6.186], [10.038, 4.964, 7.159], [7.271, 2.599, 9.389], [5.257, 5.881, 10.583], [6.424, 6.39, 9.584], [0.224, 9.252, 5.384], [7.28, 7.821, 9.642], [6.677, 8.81, 7.299], [7.687, 7.722, 13.05], [1.114, 0.074, 5.836], [10.056, 5.0, 5.528], [2.691, 8.866, 8.089], [0.391, 0.531, 7.204], [2.637, 1.983, 11.684], [3.172, 2.029, 10.173], [0.072, 7.45, 7.504], [1.223, 1.496, 5.055], [10.209, 6.165, 9.661], [5.42, 1.905, 15.049], [8.544, 4.627, 5.024], [2.762, 9.756, 9.441], [0.797, 4.043, 5.048], [1.008, 7.865, 12.831], [3.434, 2.932, 5.339], [6.748, 10.35, 9.343], [5.918, 7.465, 6.817], [4.088, 4.281, 7.438], [10.306, 6.548, 5.046], [7.846, 9.287, 16.195], [8.363, 1.619, 7.389], [0.286, 5.98, 8.184], [9.603, 3.712, 9.983], [2.669, 10.062, 5.89], [6.728, 6.575, 13.603], [9.507, 0.617, 8.012], [7.537, 9.067, 8.644], [5.611, 6.534, 8.109], [2.092, 7.518, 5.876], [8.942, 9.605, 8.116], [4.738, 3.371, 6.242], [8.406, 2.064, 11.647], [9.668, 1.182, 9.523], [7.131, 2.637, 7.779], [1.788, 3.089, 7.301], [7.68, 5.428, 10.047], [5.706, 2.26, 7.012], [6.842, 6.506, 5.88], [6.774, 7.186, 15.168], [1.591, 9.289, 10.483], [8.728, 2.378, 10.1], [1.843, 1.925, 13.112], [2.495, 0.854, 9.251], [4.764, 1.67, 10.066], [2.944, 5.729, 11.921], [6.078, 0.248, 11.771], [1.184, 0.394, 13.066], [10.224, 7.302, 15.909], [9.229, 5.21, 10.521], [1.808, 2.898, 5.664], [3.081, 8.616, 6.524], [9.112, 4.062, 15.542], [1.814, 8.959, 23.763], [8.708, 5.225, 20.161], [5.314, 8.957, 23.759], [5.335, 0.234, 20.098], [3.645, 0.917, 16.093], [9.09, 7.546, 19.34], [3.565, 2.559, 23.325], [8.723, 0.222, 20.11], [3.538, 1.666, 19.735], [9.226, 9.855, 11.986], [5.284, 5.564, 20.009], [3.567, 4.029, 21.934], [7.066, 4.028, 21.944], [3.324, 6.581, 19.577], [1.823, 6.516, 23.708], [3.796, 8.37, 18.629], [0.064, 4.032, 21.947], [7.063, 2.555, 23.33], [0.256, 0.066, 18.262], [8.814, 1.4, 16.453], [8.813, 6.515, 23.715], [7.509, 5.291, 16.107], [0.299, 1.398, 19.691], [2.806, 4.538, 14.679], [0.716, 2.578, 16.781], [3.784, 2.984, 16.785], [1.818, 3.707, 23.755], [7.068, 1.302, 21.744], [5.307, 9.651, 18.363], [3.572, 6.557, 21.749], [0.056, 1.306, 21.749], [1.509, 7.531, 19.081], [5.317, 5.146, 22.232], [0.062, 9.277, 21.95], [7.067, 6.555, 21.753], [6.714, 8.44, 18.974], [3.563, 9.277, 21.943], [8.812, 3.706, 23.763], [7.242, 6.604, 19.61], [0.008, 6.102, 19.515], [3.565, 7.808, 23.336], [1.84, 9.323, 18.001], [0.064, 7.81, 23.343], [8.814, 5.147, 22.239], [9.083, 2.497, 19.055], [5.315, 1.263, 23.695], [7.064, 7.807, 23.339], [3.563, 1.302, 21.744], [5.324, 2.752, 19.348], [7.066, 9.274, 21.945], [5.316, 6.513, 23.709], [7.03, 0.68, 15.818], [0.062, 2.559, 23.333], [2.39, 9.923, 16.17], [5.315, 10.391, 22.226], [0.066, 6.558, 21.758], [8.812, 8.958, 23.767], [1.812, 10.394, 22.232], [5.312, 3.705, 23.756], [7.241, 1.636, 19.622], [1.942, 0.094, 20.142], [3.549, 5.41, 17.971], [6.576, 5.896, 17.846], [1.812, 1.267, 23.7], [8.812, 10.394, 22.233], [5.274, 4.275, 17.966], [1.817, 5.148, 22.233], [1.839, 5.326, 20.186], [8.81, 1.264, 23.706], [0.824, 6.221, 15.383], [-0.007, 4.806, 17.985], [0.607, 9.399, 12.101], [8.967, 3.538, 13.428], [7.925, 1.62, 14.005], [8.937, 6.574, 16.584], [6.961, 0.567, 18.002], [9.485, 2.994, 17.135], [0.73, 3.101, 13.229], [1.854, 2.62, 19.452], [9.652, 5.248, 12.071], [7.132, 9.828, 14.083], [5.437, 4.717, 15.728], [4.439, 3.583, 14.639], [1.889, 4.493, 16.79], [1.303, 5.57, 13.258], [7.382, 5.104, 13.866], [8.855, 9.345, 18.173], [3.539, 0.514, 18.126], [7.221, 3.557, 17.317], [0.261, 8.353, 17.005], [5.233, 6.597, 13.032], [5.233, 10.193, 16.353], [4.268, 9.608, 10.08], [7.752, 0.379, 12.61], [2.952, 1.906, 14.3]]}, "notes_on_the_results": {"known_limit": "Where our DFT code holds a lanthanide's 4f shell in the core, it uses pslibrary's PAW files with an added f projector. That projector was set by agreement with VASP, so a repeat in VASP isn't wholly independent. "}, "run_times": ["melt and quench of 2 cells with the learned potential PET-MAD, 64 runs (168 atoms): 2,110 to 5,756 s each on 4 vCPUs (AMD EPYC, Intel Xeon).", "r²SCAN relaxation in our DFT code, 128 runs (168 atoms): 141 to 1,227 s each on 16 vCPUs (AMD EPYC, Intel Xeon).", "HSE06 single point in our DFT code, 4 runs (168 atoms): 643 to 1,823 s each on 16 vCPUs (AMD EPYC, Intel Xeon)."]}